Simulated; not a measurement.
{"formula": "BaRhRuO6", "space_group": "P312", "property": "electronic permittivity and Born charges", "method": {"name": "HSE06 perturbation theory, with the ions held, on the structure from r²SCAN, in its magnetic order", "program": "dft", "known_error": "In our tests of HSE06 on 15 magnetic insulators, beside four in which it gave no value or didn't finish, the electronic permittivity was typically 6% from the measured one, and no crystal's mean error was much over 10%, except in two compounds of Eu, whose values were 20 and 51% too high, but no tested crystal had a moment on a 4d or 5d metal."}, "notes": ["The indices and the reflectance, at normal incidence, hold well below the gap and above the vibrations, and the polarisability is by Clausius and Mossotti's relation. A single permittivity is a mean over directions, and the single index and the reflectance follow from the mean electronic permittivity. The principal indices are listed lowest first, and the birefringence is their spread.", "Tensors have x along a and y in the plane of a and b, and a Born tensor is that of the atom at its site's listed position, with a row for each direction of the field.", "The structure's stability wasn't tested in HSE06.", "The remaining notes are on the crystal's structure and ground state.", "The ground state leaves out spin–orbit coupling, which is strong on Rh and Ru, and can change or remove the moments, and with them the order and any gap.", "r²SCAN can choose the wrong magnetic order, or give one to a crystal that really has none."], "caution": "Some of these results are doubtful; see the notes after them.", "values": {"electronic_permittivity": 9.39, "refractive_index": 3.06, "principal_refractive_indices": [1.907, 3.503, 3.503], "birefringence": 1.596, "reflectance_below_the_gap": 0.258, "electronic_polarisability_Å3_per_formula_unit": 23.5, "electronic_permittivity_tensor": [[12.3, 0, 0], [0, 12.3, 0], [0, 0, 3.64]], "born_charges_e": [{"site": "Ba", "mean": 2.92, "tensor": [[2.43, 0, 0], [0, 2.43, 0], [0, 0, 3.91]]}, {"site": "Rh", "mean": 5.91, "tensor": [[7.85, 0, 0], [0, 7.85, 0], [0, 0, 2.03]]}, {"site": "Ru", "mean": 6.39, "tensor": [[8.33, 0, 0], [0, 8.33, 0], [0, 0, 2.5]]}, {"site": "O", "mean": -2.54, "tensor": [[-1.19, -0.11, -0.34], [0.46, -5.02, 0.3], [-0.62, -0.04, -1.41]]}]}, "structure": {"cell": {"a": 5.246, "c": 5.595}, "sites": [["Ba", "1a", 0, 0, 0], ["Rh", "1d", "1/3", "2/3", 0.5], ["Ru", "1f", "2/3", "1/3", 0.5], ["O", "6l", 0.3936, 0.0052, 0.3091]], "relaxed_in": "r²SCAN", "starting_structure": "a calculated one from the Alexandria database"}, "ground_state": {"method": "r²SCAN", "program": "dft", "energy_above_hull_meV_per_atom": 21, "magnetic_order": "antiferromagnetic"}, "notes_on_the_results": {"notes": ["Where the gap without exact exchange is narrow or closed, as it is here, HSE06's electronic permittivity can be far off.", "The remaining notes are on the crystal's structure and ground state.", "Without a U, the gap in r²SCAN of a compound with moments on an open d shell can be several times too narrow."]}, "run_times": {"this_property": ["HSE06 single point (18 atoms, 48 k-points, spin-polarised): 93 s on 16 vCPUs (AMD EPYC).", "HSE06 DFPT permittivity and Born charges with their ground state (18 atoms, 48 k-points, further k-points of its own for the field's response, spin-polarised): 10 min on 32 vCPUs (Intel Xeon).", "Together these used 5.8 vCPU-hours."]}}